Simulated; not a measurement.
{"formula": "Y2Ir2Sn", "space_group": "Immm", "property": "Mössbauer parameters", "of": {"nucleus": "193Ir"}, "method": {"name": "r²SCAN", "program": "dft", "known_error": "These runs use's own PAW data, which differ from the ground state's."}, "notes": ["Spin–orbit coupling is left out, which can move the gradients at and beside Ir and Sn. In our tests it moved some heavy elements' by next to nothing, and Bi's in Bi₂Se₃ by over half.", "Where the asymmetry is near 1, the signs and Vzz's axis say little."], "values": {"sites": {"Ir": {"isomer_shift_mm_per_s": 1.11, "quadrupole_splitting_mm_per_s": 3.97, "Vzz_1e21_V_per_m2": 23.2, "asymmetry": 0.83, "Vzz_axis": "along c"}}}, "structure": {"cell": {"a": 4.349, "b": 5.842, "c": 8.461}, "sites": [["Y", "4i", 0, 0, 0.2955], ["Ir", "4g", 0, 0.2808, 0], ["Sn", "2b", 0, 0.5, 0.5]], "relaxed_in": "r²SCAN", "starting_structure": "a calculated one from the Alexandria database"}, "ground_state": {"method": "r²SCAN", "program": "dft", "energy_above_hull_meV_per_atom": 22, "magnetic_order": "none"}, "notes_on_the_results": {"notes": ["The parameters are for atoms at rest. Velocities are for the γ ray of 73 keV. The splitting has the sign of eQVzz, for the ground level's tabulated quadrupole moment Q of +751 mb (Stone, IAEA, INDC(NDS)-0833, 2021).", "By Löwdin's projections in the DFT code, Ir's d orbitals hold 8.16 electrons, and dxy + dx²−y² − (dxz + dyz)/2 − dz² is −0.15, with z along the axis of Vzz. These counts move charge from anions to cations, so they compare only between sites with like neighbours, and to about 0.03 electron. A positive imbalance makes Vzz more positive, but uneven p orbitals, which aren't counted, often outweigh it.", "The isomer shift is against Ir metal, from the density at the nucleus by a straight line that is fitted to the measured shifts of 7 sites. So few sites make the known error itself unsure, and five of them are complex ions, which we calculated in salts of our own choice.", "The remaining notes are on the crystal's structure and ground state.", "The crystal lies 22 meV per atom above another structure of this formula, one from Alexandria in space group C2/c."]}, "run_times": {"this_property": ["r²SCAN single point with electric field gradients (5 atoms, 4,000 k-points): 2.4 min on 4 vCPUs (Intel Xeon).", "r²SCAN single point with electric field gradients on a coarser k-mesh as a check (5 atoms, 1,728 k-points): 28 s on 4 vCPUs (Intel Xeon).", "r²SCAN single point (5 atoms, 864 k-points): 17 s on 4 vCPUs (AMD EPYC).", "Together these used 12 vCPU-minutes."]}}